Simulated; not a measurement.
{"formula": "Ir2CrGa", "space_group": "P4/mmm", "property": "magnetocrystalline anisotropy and orbital moments", "method": {"name": "r²SCAN with spin–orbit coupling, in the projected form, by second variation, summed by tetrahedra", "program": "dft", "known_error": "On 20 ferromagnetic metals in our tests, given their measured structures and orders, it had the measured easy direction for 16 and the anisotropy constant within a factor of two for 10, but another order can reverse its sign. r²SCAN has no unique form for spins that can tilt. On 60 random magnets with small cells, in the DFT code but with smearing, older PAW data and coarser k-meshes, the spin–orbit part in its multicollinear form, which we trust less, differed from the projected form's by a median of 21%, and had the other sign for 6. In the projected form, second variation came within 10% of self-consistent runs for 56 of the 58 of those that had both."}, "notes": ["In the calculated order, spins are opposed in all of the Cr–Cr pairs at 2.83 Å and in none at 4.01 Å. The real crystal's pattern can be another.", "With so heavy an element, second variation can be a third off a self-consistent result.", "The anisotropy is for 0 K, and includes the dipolar energy. We haven't tested the orbital moments against measurements.", "The remaining notes are on the crystal's structure and ground state.", "r²SCAN can give a metal moments that are too large, or that the real one lacks, and can choose the wrong order."], "values": {"anisotropy_constant_MJ_per_m3": -2.86, "anisotropy_energy_meV_per_magnetic_atom": -0.98, "easy_plane_at_right_angles_to": "c", "direction_is_clear_of_the_k_point_error": true, "orbital_moments_μB": {"spins along c": {"Cr": 0.031}, "spins along a": {"Cr": 0.068}}}, "structure": {"cell": {"a": 2.834, "c": 6.829}, "sites": [["Ir", "2g", 0, 0, 0.2544], ["Cr", "1c", 0.5, 0.5, 0], ["Ga", "1d", 0.5, 0.5, 0.5]], "relaxed_in": "r²SCAN", "starting_structure": "a calculated one from the Alexandria database"}, "ground_state": {"method": "r²SCAN", "program": "dft", "energy_above_hull_meV_per_atom": 0, "magnetic_order": "antiferromagnetic"}, "notes_on_the_results": {"notes": ["Spin–orbit coupling is added to the collinear state by second variation. In r²SCAN the spin moments within atomic spheres are Cr ±2.44 μB.", "The spins lie in the plane at right angles to c. Along c they cost 0.98 meV per magnetic atom more, so K = −2.86 MJ/m³, to within about 0.10 from the k-points and how they are summed.", "In meV per magnetic atom, the energy along a less that along c is made of −0.99 from spin–orbit coupling in second variation with smearing, −0.02 from removing the smearing and +0.03 from the dipolar fields between the atoms (without a sample's shape). Half the change in each element's spin–orbit energy is Ir −1.14, Cr +0.31, Ga −0.05. That splits what two elements cause together equally between them, and would add up to the first part if second order were exact.", "Orbital moments are means over a site's atoms, projected on orthogonalised (Löwdin) atomic orbitals, in second variation, and positive where parallel to the atom's spin.", "The dipolar part is summed over the spin density of the run without spin–orbit coupling. It leaves out each atom's field on itself, taking an atom to be all the points that lie nearest to it.", "In its projected form, r²SCAN sees the spin density only along the direction that is being tested, so a tilt of the spins away from that direction has no exchange field.", "The finest k-mesh has 3,888 points. The directions' energies are summed on it by tetrahedra, which have no smearing but converge more slowly with the k-mesh. The density, the spin and orbital moments and the elements' shares have a Gaussian smearing of 0.1 eV. The PAW data and the cutoff, of 627 eV, are the defaults of the DFT code."]}, "run_times": {"this_property": ["r²SCAN single point (8 atoms, 486 k-points, spin-polarised): 21 s on 4 vCPUs (Intel Xeon).", "NumPy and SciPy, dipolar sum over the spin density: 4 s on 4 vCPUs (Intel Xeon).", "r²SCAN single point with force-theorem magnetic anisotropy, continued from the converged state (8 atoms, 486 k-points, 3,888-point k-mesh for the non-self-consistent bands, spin-polarised): 2.8 min on 4 vCPUs (Intel Xeon).", "Together these used 13 vCPU-minutes."]}}